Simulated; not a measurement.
{"formula": "Mg2Ag9Ga", "space_group": "P4/mmm", "property": "Bader charges", "method": {"name": "r²SCAN, with Bader's analysis of the density", "program": "our DFT code", "known_error": "In our tests on over 100 crystals, our DFT code's and VASP's mean charges of an element differed by 0.01 e in the median, and by about 0.3 e at most, in perchlorates, where our DFT code's match a calculation with all the electrons."}, "notes": ["Sites are numbered by element in the order of the structure's list, and are given only where an element's atoms differ by 0.05 e or more.", "A Bader charge is not an oxidation state: in a salt it's usually smaller, and in an alloy it also counts how the atoms share the space.", "Our own script averages the atoms' charges, and gives any maximum of the density on a bond between two like atoms of a non-metal or metalloid to those atoms.", "Electrons between the atoms, as in an electride, count as an atom's unless the density has a maximum there."], "values": {"mean_charges_e": {"Mg": 1.57, "Ag": -0.38, "Ga": 0.24}, "charges_of_unlike_sites_e": {"Ag1": -0.08, "Ag2": -0.53, "Ag3": -0.5, "Ag4": -0.31}, "mean_basin_volumes_Å3": {"Mg": 6.2, "Ag": 19.9, "Ga": 15.8}}, "structure": {"cell": {"a": 4.136, "c": 12.123}, "sites": [["Mg", "2g", 0, 0, 0.3326], ["Ag", "1c", 0.5, 0.5, 0], ["Ag", "2e", 0, 0.5, 0.5], ["Ag", "2h", 0.5, 0.5, 0.3319], ["Ag", "4i", 0, 0.5, 0.1639], ["Ga", "1a", 0, 0, 0]], "relaxed_in": "r²SCAN", "starting_structure": "a calculated one from the Alexandria database"}, "ground_state": {"method": "r²SCAN", "program": "our DFT code", "energy_above_hull_meV_per_atom": 14, "magnetic_order": "none"}, "run_times": {"this_property": ["Our DFT code, r²SCAN single point with Bader charges (12 atoms, 432 k-points): 33 s on 4 vCPUs (Intel Xeon)."]}}